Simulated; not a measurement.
{"formula": "Na2NHSO3", "space_group": "Pccn", "property": "elastic stiffness", "method": {"name": "r²SCAN, from the stresses under strains of about 1% with the atoms relaxed, at 0 K", "program": "dft", "known_error": "In our tests of r²SCAN on semiconductors and insulators without moments, the bulk modulus was typically 6% from the measured one (167 crystals), and the shear modulus 4%, mostly too high (57)."}, "notes": ["The constants are the independent ones, in Voigt's notation, with x along a and y in the plane of a and b.", "The first three moduli are a polycrystal's, as Hill's means of Reuss's and Voigt's bounds, and they give the sound speeds and the Debye temperature. The hydrostatic bulk modulus is a single crystal's, in the limit of zero pressure. The minimum conductivity is Cahill's estimate of what vibrations alone would carry in the same solid fully disordered, at high temperature, and isn't the crystal's.", "An elastically stable crystal can still have unstable vibrations.", "The remaining notes are on the crystal's structure and ground state.", "The gap in r²SCAN is typically 20 to 30% too narrow, by our tests."], "structure": {"cell": {"a": 8.1, "b": 16.697, "c": 5.8}, "sites": [["Na", "8e", 0.1088, 0.1686, 0.1347], ["Na", "8e", 0.1912, 0.5287, 0.3426], ["N", "8e", 0.0956, 0.6294, 0.0636], ["H", "8e", 0.18, 0.6713, 0.0144], ["S", "8e", 0.0317, 0.1184, 0.6376], ["O", "8e", 0.0372, 0.5723, 0.6636], ["O", "8e", 0.0943, 0.196, 0.7302], ["O", "8e", 0.1721, 0.073, 0.5385]], "relaxed_in": "r²SCAN", "starting_structure": "a calculated one from the Materials Project"}, "values": {"bulk_modulus_GPa": 27.5, "shear_modulus_GPa": 16.9, "young_modulus_GPa": 42.1, "poisson_ratio": 0.24, "elastically_stable": true, "elastic_constants_GPa": {"C11": 58.6, "C12": 22.5, "C13": 18.3, "C22": 50.3, "C23": 4.0, "C33": 54.2, "C44": 13.5, "C55": 18.4, "C66": 15.5}, "density_g_per_cm3": 2.39, "hydrostatic_bulk_modulus_GPa": 26.8, "bulk_modulus_bounds_GPa": [26.8, 28.1], "shear_modulus_bounds_GPa": [16.5, 17.4], "universal_anisotropy_index": 0.32, "bulk_over_shear_modulus": 1.62, "young_moduli_along_x_y_z_GPa": [43.5, 41.5, 48.3], "linear_compressibilities_along_x_y_z_per_TPa": [6.22, 15.9, 15.2], "longitudinal_sound_speed_km_per_s": 4.58, "transverse_sound_speed_km_per_s": 2.66, "mean_sound_speed_km_per_s": 2.95, "debye_temperature_K": 381, "minimum_lattice_thermal_conductivity_W_per_m_K": 1.0}, "ground_state": {"method": "r²SCAN", "program": "dft", "energy_above_hull_meV_per_atom": 90, "magnetic_order": "none"}, "run_times": {"this_property": ["r²SCAN relaxation in a fixed cell for the elastic constants, 7 runs (64 atoms, 24 k-points): from 47 s to 86 s (both of those: 6 steps) on 16 vCPUs (Intel Xeon), summing to 7.3 min."]}}